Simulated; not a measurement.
{"formula": "Ag2CuPSe4", "space_group": "I-4", "property": "electronic permittivity and Born charges", "method": {"name": "HSE06 perturbation theory, with the ions held, on the structure from r²SCAN", "program": "dft", "known_error": "In our tests of HSE06 on 19 crystals without moments, the electronic permittivity was typically 2% from the measured one, and at worst 35% too low."}, "notes": ["The indices and the reflectance, at normal incidence, hold well below the gap and above the vibrations, and the polarisability is by Clausius and Mossotti's relation. A single permittivity is a mean over directions, and the single index and the reflectance follow from the mean electronic permittivity. The principal indices are listed lowest first, and the birefringence is their spread.", "Tensors have x along a and y in the plane of a and b, and a Born tensor is that of the atom at its site's listed position, with a row for each direction of the field. An element's sites are numbered in the structure's order.", "The structure's stability wasn't tested in HSE06.", "The remaining notes are on the crystal's structure and ground state.", "r²SCAN puts Cu's and Ag's filled d levels too high, so such a compound's gap is typically 0.6 to 1.1 eV too narrow, and can close."], "caution": "Some of these results are doubtful; see the notes after them.", "structure": {"cell": {"a": 5.94, "c": 10.573}, "sites": [["Ag", "2a", 0, 0, 0], ["Ag", "2c", 0, 0.5, 0.25], ["Cu", "2b", 0, 0, 0.5], ["P", "2d", 0, 0.5, 0.75], ["Se", "8g", 0.202, 0.2647, 0.6273]], "relaxed_in": "r²SCAN", "starting_structure": "a calculated one from the Alexandria database"}, "values": {"electronic_permittivity": 8.04, "refractive_index": 2.83, "principal_refractive_indices": [2.834, 2.834, 2.838], "birefringence": 0.004, "reflectance_below_the_gap": 0.229, "electronic_polarisability_Å3_per_formula_unit": 31.2, "electronic_permittivity_tensor": [[8.03, 0, 0], [0, 8.03, 0], [0, 0, 8.05]], "born_charges_e": [{"site": "Ag1", "mean": 1.15, "tensor": [[1.17, -0.1, 0], [0.1, 1.17, 0], [0, 0, 1.12]]}, {"site": "Ag2", "mean": 1.28, "tensor": [[1.54, 0.04, 0], [-0.04, 1.54, 0], [0, 0, 0.77]]}, {"site": "Cu", "mean": 0.91, "tensor": [[0.94, 0.28, 0], [-0.28, 0.94, 0], [0, 0, 0.87]]}, {"site": "P", "mean": 2.32, "tensor": [[2.32, 0.04, 0], [-0.04, 2.32, 0], [0, 0, 2.33]]}, {"site": "Se", "mean": -1.42, "tensor": [[-1.55, 0.43, 0.27], [0.56, -1.43, -0.26], [0.4, -0.23, -1.27]]}]}, "ground_state": {"method": "r²SCAN", "program": "dft", "energy_above_hull_meV_per_atom": 13, "magnetic_order": "none"}, "notes_on_the_results": {"notes": ["Where the gap without exact exchange is narrow or closed, as it is here, HSE06's electronic permittivity can be far off."]}, "run_times": {"this_property": ["HSE06 single point (8 atoms, 4×4×4 k-mesh): 3.1 min on 16 vCPUs (AMD EPYC).", "HSE06 DFPT permittivity and Born charges with their ground state (8 atoms, 4×4×4 k-mesh, 8×8×8 k-mesh for the field's response in a reduced basis, 2×2×2 k-mesh for the exact exchange in that response): 10 min on 32 vCPUs (AMD EPYC).", "Together these used 6.4 vCPU-hours."]}}